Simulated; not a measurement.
{"formula": "RbTl2HgBr5", "space_group": "I4/mcm", "property": "Bader charges", "method": {"name": "r²SCAN+rVV10, with Bader's analysis of the density", "program": "our DFT code", "known_error": "In our tests on over 100 crystals, our DFT code's and VASP's mean charges of an element differed by 0.01 e in the median, and by about 0.3 e at most, in perchlorates, where our DFT code's match a calculation with all the electrons."}, "notes": ["Sites are numbered by element in the order of the structure's list, and are given only where an element's atoms differ by 0.05 e or more.", "A Bader charge is not an oxidation state: in a salt it's usually smaller, and in an alloy it also counts how the atoms share the space.", "Our own script averages the atoms' charges, and gives any maximum of the density on a bond between two like atoms of a non-metal or metalloid to those atoms.", "The values leave out spin–orbit coupling.", "The remaining notes are on the crystal's structure and ground state.", "Without spin–orbit coupling, the gap in r²SCAN+rVV10 of a halide of Tl or Pb is typically about 10% too narrow.", "With spin–orbit coupling a gap in r²SCAN+rVV10 is usually too narrow, so it needn't be nearer the real one than the gap without."], "structure": {"cell": {"a": 8.533, "c": 16.045}, "sites": [["Rb", "4a", 0, 0, 0.25], ["Tl", "8h", 0.1487, 0.6487, 0], ["Hg", "4b", 0, 0.5, 0.25], ["Br", "4c", 0, 0, 0], ["Br", "16l", 0.169, 0.669, 0.3538]], "relaxed_in": "r²SCAN+rVV10", "starting_structure": "a calculated one from the Alexandria database"}, "values": {"mean_charges_e": {"Rb": 0.86, "Tl": 0.69, "Hg": 0.67, "Br": -0.58}, "charges_of_unlike_sites_e": {"Br1": -0.69, "Br2": -0.55}, "mean_basin_volumes_Å3": {"Rb": 28.3, "Tl": 29.5, "Hg": 24.5, "Br": 36.1}}, "ground_state": {"method": "r²SCAN+rVV10", "program": "our DFT code", "energy_above_hull_meV_per_atom": 9, "magnetic_order": "none"}, "run_times": {"this_property": ["Our DFT code, r²SCAN+rVV10 single point with Bader charges (18 atoms, 75 k-points): 62 s on 4 vCPUs (Intel Xeon)."]}}